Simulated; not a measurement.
{"formula": "C21H14O5", "space_group": "P-1", "property": "refractive index and optical absorption", "method": {"name": "r²SCAN+rVV10 by independent particles, moved to HSE06's gap, without excitons, local fields, phonons or spin–orbit coupling", "program": "dft", "known_error": "In our tests on three crystals of molecules or rare-gas atoms the refractive index was 6 to 9% too high, partly because their relaxed cells are denser than the measured ones."}, "notes": ["Local fields, which are strong in a molecule or a molecular ion, would lower the index most along its bonds, and can halve the birefringence, though they hardly changed a carbonate's.", "The onsets rest on HSE06's gap, which is too narrow in such crystals, and leave out excitons, which lower a real edge and so take back much of that error, or reverse it. In our two tests, that gap lay 0.3 and 0.4 eV above the measured edge of absorption.", "Coordinates of k are in the reciprocal axes of the conventional cell.", "The remaining notes are on the crystal's structure and ground state.", "In a crystal of molecules, the gap in r²SCAN+rVV10 was typically 35 to 45% narrower than by G₀W₀ in our tests."], "structure": {"cell": {"a": 7.794, "b": 8.237, "c": 12.431, "alpha": 91.01, "beta": 107.38, "gamma": 108.05}, "sites": [["C", "2i", 0.018, 0.2699, 0.0842], ["C", "2i", 0.0226, 0.2741, 0.9717], ["C", "2i", 0.119, 0.6551, 0.417], ["C", "2i", 0.1486, 0.3915, 0.1733], ["C", "2i", 0.1314, 0.8575, 0.1113], ["C", "2i", 0.1747, 0.4049, 0.9521], ["C", "2i", 0.1638, 0.864, 0.5763], ["C", "2i", 0.1764, 0.8375, 0.4684], ["C", "2i", 0.2054, 0.4219, 0.8394], ["C", "2i", 0.2235, 0.0274, 0.6349], ["C", "2i", 0.2519, 0.9828, 0.4167], ["C", "2i", 0.2522, 0.9876, 0.9632], ["C", "2i", 0.2601, 0.9843, 0.0799], ["C", "2i", 0.2635, 0.9868, 0.3027], ["C", "2i", 0.29, 0.5223, 0.1514], ["C", "2i", 0.3031, 0.5267, 0.0422], ["C", "2i", 0.3097, 0.1696, 0.589], ["C", "2i", 0.3291, 0.1449, 0.4832], ["C", "2i", 0.3815, 0.1259, 0.274], ["C", "2i", 0.4142, 0.1273, 0.162], ["C", "2i", 0.4793, 0.2809, 0.3519], ["H", "2i", 0.036, 0.4029, 0.614], ["H", "2i", 0.1085, 0.7518, 0.6159], ["H", "2i", 0.1362, 0.3795, 0.2576], ["H", "2i", 0.106, 0.4773, 0.7848], ["H", "2i", 0.1738, 0.5807, 0.4824], ["H", "2i", 0.1864, 0.2993, 0.795], ["H", "2i", 0.1737, 0.6445, 0.3474], ["H", "2i", 0.2105, 0.0427, 0.7187], ["H", "2i", 0.3481, 0.508, 0.85], ["H", "2i", 0.3612, 0.2998, 0.6311], ["H", "2i", 0.3931, 0.6198, 0.2192], ["H", "2i", 0.4171, 0.6284, 0.0267], ["H", "2i", 0.4166, 0.2501, 0.1293], ["H", "2i", 0.4457, 0.8839, 0.8294], ["O", "2i", 0.1156, 0.8548, 0.8859], ["O", "2i", 0.1448, 0.8475, 0.2237], ["O", "2i", 0.3588, 0.0973, 0.9272], ["O", "2i", 0.4058, 0.5913, 0.664], ["O", "2i", 0.4293, 0.2889, 0.448]], "relaxed_in": "r²SCAN+rVV10", "starting_structure": "a measured one from the Crystallography Open Database"}, "values": {"refractive_index_at_long_wavelengths": 1.9, "electronic_permittivity": 3.62, "refractive_index_at_589_nm": 1.99, "refractive_index_at_589_nm_by_polarisation": {"at 33° from a": 1.58, "at 32° from c": 2.04, "at 54° from b": 2.29}, "birefringence_at_long_wavelengths": 0.591, "birefringence_at_589_nm": 0.716, "abbe_number": 12, "onset_of_direct_absorption_at_1_per_μm_eV": 3.23, "onset_above_band_gap_eV": 0.17, "onset_of_direct_absorption_at_10_per_μm_eV": 3.58, "direct_absorption_at_589_nm_per_μm": 0, "efficiency_of_an_ideal_solar_cell_0.5_μm_thick_by_direct_absorption_percent": 2.5}, "ground_state": {"method": "r²SCAN+rVV10", "program": "dft", "energy_above_hull_meV_per_atom": 221, "magnetic_order": "none"}, "notes_on_the_results": {"notes": ["Every transition is moved up by 0.71 eV, which makes the least direct gap 3.21 eV, as in HSE06. The band gap in HSE06 is 3.07 eV, and without phonons nothing is absorbed between the two.", "The transition across r²SCAN+rVV10's least direct gap, at a point near k = (−0.06, 0.47, 0.2), is weak: its Kane energy 2|p|²/m is 0.01 eV, as a mean over polarisations. The first transition at that point whose mean Kane energy is 1 eV or more lies 0.44 eV higher.", "Some polarisation reaches 1 per μm at 3.22 eV, and at 3.54 eV all of them do, a spread of 0.32 eV. The first polarisation lies at 54° from b and the last at 29° from b, 81° apart.", "Up to 10 eV, the mean ε₂, smoothed by 0.1 eV, has peaks of 4.3 at 4.3 eV, 2.9 at 4.9 eV, 5.7 at 5.6 eV and 1.2 at 8.8 eV.", "Sunlight (AM1.5G) offers 1.5 mA/cm² above the band gap of 3.07 eV, of which a film 500 nm thick on a mirror, with no reflection at its front, absorbs 1.0 by direct transitions. With only the radiative loss of a perfect absorber with that gap, a film's efficiency would be 2.5%.", "The remaining notes are on the crystal's structure and ground state.", "Its volume ends 7% smaller than in the measured structure from which it began. The calculation leaves out thermal and zero-point expansion."]}, "run_times": {"this_property": ["HSE06 single point with band energies (80 atoms, 12 k-points, bands at 7 k-points): 58 s on 32 vCPUs (Intel Xeon).", "r²SCAN+rVV10 single point with independent-particle optics (80 atoms, 24 k-points, 310 bands, k·p interpolation between the k-points): 91 s on 16 vCPUs (Intel Xeon).", "r²SCAN+rVV10 single point with independent-particle optics (80 atoms, 24 k-points, 1 k-point for the optics, 109 empty bands): 67 s on 16 vCPUs (Intel Xeon).", "Together these used 73 vCPU-minutes."]}}